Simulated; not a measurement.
{"formula": "Ir3Zn2Ga2", "space_group": "R-3m", "property": "Bader charges", "method": {"name": "r²SCAN, with Bader's analysis of the density", "program": "our DFT code", "known_error": "In our tests on over 100 crystals, our DFT code's and VASP's mean charges of an element differed by 0.01 e in the median, and by about 0.3 e at most, in perchlorates, where our DFT code's match a calculation with all the electrons."}, "notes": ["Sites are numbered by element in the order of the structure's list, and are given only where an element's atoms differ by 0.05 e or more.", "A Bader charge is not an oxidation state: in a salt it's usually smaller, and in an alloy it also counts how the atoms share the space.", "Our own script averages the atoms' charges, and gives any maximum of the density on a bond between two like atoms of a non-metal or metalloid to those atoms.", "Electrons between the atoms, as in an electride, count as an atom's unless the density has a maximum there.", "The values leave out spin–orbit coupling."], "structure": {"cell": {"a": 4.248, "c": 20.109}, "sites": [["Ir", "3a", 0, 0, 0], ["Ir", "6c", 0, 0, 0.2567], ["Zn", "6c", 0, 0, 0.1315], ["Ga", "6c", 0, 0, 0.3881]], "relaxed_in": "r²SCAN", "starting_structure": "a calculated one from the Alexandria database"}, "values": {"mean_charges_e": {"Ir": -0.87, "Zn": 0.53, "Ga": 0.77}, "charges_of_unlike_sites_e": {"Ir1": -0.58, "Ir2": -1.01}, "mean_basin_volumes_Å3": {"Ir": 19.0, "Zn": 12.5, "Ga": 11.3}}, "ground_state": {"method": "r²SCAN", "program": "our DFT code", "energy_above_hull_meV_per_atom": 109, "magnetic_order": "none"}, "run_times": {"this_property": ["Our DFT code, r²SCAN single point with Bader charges (7 atoms, 864 k-points): 31 s on 4 vCPUs (Intel Xeon)."]}}